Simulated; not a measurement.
{"formula": "CsBa2NpO5", "space_group": "Immm", "property": "magnetic ordering temperature, exchange couplings and magnons", "method": {"name": "r²SCAN+U (U = 1 eV on Np) fit to collinear orders' energies, with a classical Monte Carlo", "program": "The DFT code and UppASD 6.0.2", "known_error": "Our tests had too few crystals with such spins to give its error."}, "notes": ["The couplings are from the energies of collinear orders, with the relaxed crystal held. 16 runs were made, in cells of up to 36 atoms. The k-meshes have 15 to 30 points.", "The Curie–Weiss temperature is much rougher than an ordering temperature, and can have the wrong sign where couplings compete.", "With the same couplings, quantum spins S would have mean-field and Curie–Weiss temperatures (S + 1)/S times as large as these classical ones.", "With a U the couplings and magnons may still be too strong. Classical spins order too low, which can hide that in the temperature.", "The remaining notes are on the crystal's structure and ground state.", "The ground state's moments on neptunium are the spins alone, without the orbital moments that spin–orbit coupling brings. The real moments on neptunium, and their order, may be quite different, or they may vanish.", "With spin–orbit coupling a gap in r²SCAN+U is usually too narrow, so it needn't be nearer the real one than the gap without.", "r²SCAN+U can choose the wrong magnetic order, or give one to a crystal that really has none."], "caution": "Some of these results are doubtful; see the notes after them.", "values": {"neel_temperature_K": null}, "structure": {"cell": {"a": 4.467, "b": 6.689, "c": 12.159}, "sites": [["Cs", "2a", 0, 0, 0], ["Ba", "4j", 0.5, 0, 0.2752], ["Np", "2c", 0.5, 0.5, 0], ["O", "2d", 0.5, 0, 0.5], ["O", "8l", 0, 0.2102, 0.3688]], "relaxed_in": "r²SCAN+U (U = 1 eV on Np)", "starting_structure": "a calculated one from the Alexandria database"}, "ground_state": {"method": "r²SCAN+U", "program": "dft", "energy_above_hull_meV_per_atom": 0, "magnetic_order": "antiferromagnetic"}, "notes_on_the_results": {"notes": ["Because of the f moments of Np, none of the figures below is given as a value.", "They are fitted to E = −Σ J e·e over pairs of unit vectors, so a positive J favours parallel spins. There are 5 couplings, out to 8.9 Å, which take in those of longer bonds. Of the couplings, 1 is too small to tell from none, and taken as none. The fit misses the energies by 0.00 meV per spin, where those energies span 3.3 meV per spin. The spins are Np 2.0 μB, by the orders' net moments. Spin–orbit coupling is left out, and the functional describes the f moments of Np badly, so what follows may be far from the truth.", "The chief couplings in meV, each with the first atom's number of such neighbours and how their spins lie: Np–Np −1.58 (2 at 4.47 Å, opposed), −0.02 (8 at 7.29 Å, half opposed), −0.01 (4 at 8.04 Å, opposed), −0.02 (2 at 8.93 Å, parallel).", "All of one atom's couplings add up to: Np +3.17 meV. In such a sum each counts as positive where it favours this order. In the model, parallel spins lie 3.3 meV per spin above this order, with the structure held.", "In the model this order is stable against every small turn, so no spiral, canting or other order lies lower.", "In a classical Monte Carlo (UppASD) it orders at 1.5 K, against 12 K in mean field. In one direction its order has next to no stiffness, since its layers or chains are hardly coupled or since couplings cancel, and a lone layer or chain of such spins never quite orders. So the Monte Carlo's figure is only an estimate: the temperature at which the order spreads across the finite sample that was simulated, or across one of its layers. Whether and where the real crystal orders would depend on its anisotropy and on quantum fluctuations, which are left out. The Curie–Weiss temperature is −13 K for these classical spins.", "Magnons, by UppASD's linear spin-wave theory without anisotropy: their band is 3.2 meV wide, and long waves travel at 2.1 km/s in the fastest direction. The long waves' speed in the slowest direction couldn't be settled."]}, "run_times": {"this_property": ["r²SCAN+U single point, 8 runs (18 atoms, 30 k-points, spin-polarised): 43 to 65 s each on 4 vCPUs (Intel Xeon), summing to 7.6 min.", "r²SCAN+U single point, 8 runs (36 atoms, spin-polarised): from 23 s (16 k-points) to 55 s (18 k-points) on 16 vCPUs, summing to 5.2 min.", "UppASD, classical Heisenberg Monte Carlo temperature scan with the model's ground state and spin waves (2 spins and 16 couplings per cell, supercells of some thousands of spins): 31 s on 16 vCPUs (AMD EPYC).", "Together these used 2.0 vCPU-hours."]}}